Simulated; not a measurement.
{"formula": "CuHg(SeO3)2", "space_group": "P2_1/c", "property": "relaxed structure and ground state", "method": {"name": "vdW-DF-cx", "program": "VASP 6.6.1", "in_general": "The crystal is relaxed with density functional theory in VASP, a plane-wave PAW code, using vdW-DF-cx, a nonlocal van der Waals functional, with spin. DFT starts from a learned potential's guess (PET-MAD or PET-OMat) where that lies near the starting structure, and from the starting structure too where the guess goes far. A few collinear magnetic orders are tried wherever a moment survives, and the relaxation keeps the starting symmetry unless such an order lowers it. All this is at 0 K, for perfectly ordered crystals, without zero-point energy, spin–orbit coupling or a Hubbard U. VASP gives the energies, forces and stresses, and our own optimiser moves the atoms and the cell, with the stress corrected for the finite cutoff."}, "structure": {"cell": {"a": 7.599, "b": 10.443, "c": 7.358, "beta": 94.2}, "sites": [["Cu", "4e", 0.1842, 0.0847, 0.4826], ["Hg", "4e", 0.2391, 0.0591, 0.0159], ["Se", "4e", 0.0697, 0.7228, 0.7422], ["Se", "4e", 0.4472, 0.6085, 0.1846], ["O", "4e", 0.0417, 0.6202, 0.9221], ["O", "4e", 0.0513, 0.6168, 0.5584], ["O", "4e", 0.1404, 0.2102, 0.2859], ["O", "4e", 0.2849, 0.0084, 0.7091], ["O", "4e", 0.3688, 0.0112, 0.3433], ["O", "4e", 0.4926, 0.6447, 0.4115]], "relaxed_in": "vdW-DF-cx", "starting_structure": "a measured one from the Crystallography Open Database", "before_relaxation": {"space_group": "P2_1/c", "cell": {"a": 7.583, "b": 10.367, "c": 7.413, "beta": 95.01}, "sites": [["Cu", "4e", 0.1831, 0.082, 0.4806], ["Hg", "4e", 0.2398, 0.055, 0.0091], ["Se", "4e", 0.0682, 0.7185, 0.7444], ["Se", "4e", 0.4515, 0.6086, 0.1905], ["O", "4e", 0.0391, 0.6163, 0.9184], ["O", "4e", 0.0493, 0.6152, 0.5646], ["O", "4e", 0.1355, 0.2121, 0.2869], ["O", "4e", 0.293, 0.0078, 0.7077], ["O", "4e", 0.3685, 0.0153, 0.3411], ["O", "4e", 0.4971, 0.6423, 0.4134]]}}, "values": {"volume_Å3_per_atom": 14.56, "density_g_per_cm3": 5.91, "formation_energy_eV_per_atom": -0.685, "band_gap_eV": 0.83, "least_direct_gap_eV": 0.83, "magnetic_order": "antiferromagnetic", "net_spin_moment_μB_per_formula_unit": 0.0, "largest_atomic_spin_moment_μB": 0.58}, "measured": ["Measured at an unlisted temperature: a = 7.583 Å, b = 10.367 Å, c = 7.413 Å and β = 95.01° (Cao et al., Dalton Transactions, 2015; COD 7035128). The relaxed volume is 0.3% larger. In the measured cell, the relaxed fractional coordinates put every atom within 0.07 Å of its measured place."], "notes_on_the_results": {"notes": ["Relaxed CuHg(SeO₃)₂: space group P2_1/c, 40 atoms in the primitive cell, 14.56 Å³ per atom, 5.91 g/cm³", "Neighbours: Cu has 5 O (4 at 1.94 to 1.96 and 1 at 2.43 Å). Hg has 6 O at 2.25 to 2.69 Å [2 more O at 3.01 Å]. Se1 and Se2 have 3 O at 1.72 to 1.75 Å [SeO₃ trigonal pyramid]. O1 has 1 Se at 1.73 Å and 2 Cu at 1.94 and 2.43 Å. O2 has 1 Se at 1.75 Å and 2 Hg at 2.31 and 2.36 Å. O3 and O5 have 1 Se at 1.74 to 1.75 Å, 1 Cu at 1.95 to 1.96 Å (Se–O–Cu 116 to 117°) and 1 Hg at 2.58 to 2.69 Å. O4 has 1 Se at 1.75 Å, 1 Cu at 1.95 Å (Se–O–Cu 116°) and 1 Hg at 2.37 Å. O6 has 1 Se at 1.72 Å and 1 Hg at 2.25 Å (Se–O–Hg 105°). The shortest Cu–Cu distance is 3.34 Å, Cu–Hg 3.50 Å and Hg–Hg 3.83 Å.", "Formation energy: −0.685 eV per atom, from fcc Cu (space group Fm-3m), β-Hg (space group I4/mmm; vdW-DF-cx puts this form 13 meV per atom lower than α-Hg), trigonal Se (space group P3_121) and O₂ molecules.", "Magnetism: antiferromagnetic, with no net moment. Spins are opposed in all of the Cu–Cu pairs at 3.34 Å. The spins form alternating (100) layers, 2.8 to 4.8 Å apart. The moments within atomic spheres, whose radii are about 0.4 of each atom's shortest bond and so grow with it, are Cu ±0.58, O1 ±0.08, O3 ±0.08, O4 ±0.06, O5 ±0.08 μB.", "This is the lowest state found from 13 collinear starts. On the structure relaxed from parallel spins, rougher runs with fewer k-points give the states these energies in meV per Cu, by the share of Cu–Cu pairs that are opposed: none at 3.34 Å, half at 5.04 Å and all at 5.10 Å, −3.7; none at 3.34 Å, none at 5.04 Å and all at 5.10 Å, −3.7; all at 3.34 Å, half at 5.04 Å and all at 5.10 Å, −2.9; this order (all at 3.34 Å, none at 5.04 Å and all at 5.10 Å), −1.6; parallel, 0. With the full k-points, and relaxed only where that promised a gain, this state lies 1.6 meV per Cu below parallel spins. Relaxing this order promised next to no gain, so its structure is the one to which the parallel start relaxed. The order that is lowest in the list ends 0.5 meV per Cu above this one. The list leaves out further states, from −1.2 up.", "Band gap (vdW-DF-cx): 0.83 eV, direct, at the zone-boundary point k = (0.5, 0.5, 0). Here k is in the reciprocal axes of the conventional cell."]}, "run_times": {"this_calculation": ["The learned potential PET-MAD, first guess at the structure, which DFT may not use (40 atoms): 31 s on 4 vCPUs (AMD EPYC).", "VASP, vdW-DF-cx single point, 22 runs: from 3.2 min (40 atoms, 16 k-points, light settings) to 57 min (80 atoms, 16 k-points, spin-polarised) on 32 vCPUs, summing to 5.6 h.", "The learned potential PET-OMat, finite-difference Hessian to precondition DFT's relaxation (40 atoms): 16 s on 4 vCPUs (Intel Xeon).", "VASP, vdW-DF-cx relaxation (40 atoms, 3×3×3 k-mesh, spin-polarised, 6 steps): 34 min on 32 vCPUs (AMD EPYC).", "VASP, vdW-DF-cx single point with band energies (40 atoms, 32 k-points, bands at 136 k-points, spin-polarised): 54 min on 32 vCPUs (AMD EPYC).", "Together these used 225 vCPU-hours."]}}